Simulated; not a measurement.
{"step": "Ta(NH2)Cp(CO)* → TaCp(CO)* + NH2*", "abbreviations": {"Cp": "cyclopentadienyl, C5H5"}, "face": "ε-TaN(10-11)", "about": "Part of a network of reactions for the thermal atomic layer deposition of TaN on itself. The slab was cut from the crystal at rev-vdW-DF2's lattice (a = 5.210, c = 2.913 Å), and is 9.2 Å thick, with its lowest 58% of atoms held and N outermost. In rev-vdW-DF2 it had the lowest surface energy of 12 endings with the film's own formula, of 4 low-index faces that aren't polar, each in its smallest cell. In rev-vdW-DF2's tests of this slab with Cl, CO and an adatom, a finer k-mesh than the energies' moved an energy of adsorption by up to 0.02 eV (0.7%), a wider cell (where the site was the same) by 0.006 eV (0.3%), and more held layers by 0.03 eV (1.1%), where the percentages are of those energies' mean size. Vibrations are taken on a rigid slab, so by the reduced mass the stretch of a bond to one of its N, other than H's, can be a quarter or more too low. The film is taken to be this form of the crystal, though it may grow in another, or be amorphous.", "method": "Plane-wave PAW DFT in our DFT code. rev-vdW-DF2 made the structures and vibrations, from starts that learned potentials proposed, and r²SCAN+rVV10, optB88-vdW and RPBE are single points on those structures. optB88-vdW is close kin to rev-vdW-DF2, so their agreement shows little, and RPBE has no dispersion, so it binds large fragments too weakly. A star marks what is adsorbed. Each fragment is alone in its cell on a clean face, where a film that grows is crowded and rough. Energies are electronic, with no zero-point energy unless they say so. The slab is Ta48N48, with its lowest 56 atoms held, in a cell of 1.12 nm² by 27.5 Å, with a dipole correction. Its k-mesh is 2×2 shifted for structures and 3×3 shifted for energies, which are extrapolated from a Gaussian smearing of 0.2 eV. Each energy had a search for lower electronic states. rev-vdW-DF2's also tested for a magnet, and the other methods have spin only where it found one. Wavenumbers are with the slab held still, so by the reduced mass the stretch of a bond to one of its atoms is too low, by up to about half where that atom is much the lighter. Reactants and products are each at their lowest found, and apart, from runs that aren't among those timed here. Atoms count as bonded within 1.22 times the sum of their covalent radii plus 0.1 Å, and hollows of different stacking aren't told apart.", "search": "The learned potential PET-MAD began 18 scans and 40 guesses with the bonds half made, and refined the lowest, which it also tried at 24 other places. Another learned potential climbed from 32 copies of the lowest tops. DFT tried 3 of the lowest paths, and a lower one may exist. Moves between sites and conformers are taken to be faster than the step. One calculator jumped between all these structures, which is the likely cause of any warning on its trajectory's energy.", "known_errors": ["Against 15 barriers of small molecules on Ru, Rh, Ir and NiAl, derived from measurements (three are those of functionals that match molecular beams, one of them RPBE), the mean absolute error was 0.41 eV (46% of the mean size) in rev-vdW-DF2, 0.50 (55%) in r²SCAN+rVV10, 0.35 (39%) in optB88-vdW and 0.16 (18%) in RPBE. On average rev-vdW-DF2 put the 7 from the gas 0.56 eV (77%) too low, the 5 splittings on the surface 0.29 eV (31%) too low and the 3 recombinations 0.28 eV (22%) too high. In rev-vdW-DF2, 29 differences between them of over 0.2 eV (0.87 on average) were 58% off, and 86% had the right sign. So rev-vdW-DF2 missed our pass mark (0.2 eV and 25%, with differences under 50% off and 85% right in sign). RPBE met it. Trends between faces are barely tested. No measured case had a halogen, a precursor or a large ligand, or was on Mo or a silicide.", "In all 26 whole reactions that were checked against tabulated enthalpies (of metal halides, carbonyls and RuO₄), all four methods put the way from the gaseous precursor to the film too far uphill, by a mean 1.6 to 1.9 eV a molecule (47% to 57% of the mean size). Their spread doesn't show this error, and how it's shared among the steps is unknown.", "A random 162 steps were searched again on PET-MAD alone, about three times as hard and from another seed. In rev-vdW-DF2 its top was over 0.1 eV lower (about 14% of a typical barrier) in 24, and that much higher in 11. Only 10 of the lower ones were converged saddles that lead to the products, and those were at most 0.5 eV lower.", "As a test of the program alone, VASP made r²SCAN+rVV10 single points on the same structures for 1099 steps of smaller fragments without spin. Its barriers differed from our DFT code's by a mean 0.004 eV (0.6% of their mean size), and by at most 0.03."], "outcome": "The top is a saddle that was converged on DFT's forces, with a negative curvature along its mode. DFT relaxations from its two sides gave the structures before and after it. Those could stop at 0.05 eV/Å, so either may be a shelf and no true minimum.", "top_above_the_reactants_eV": {"rev-vdW-DF2": 0.78, "r²SCAN+rVV10": 0.83, "optB88-vdW": 0.76, "RPBE": 0.71, "range": "0.12 eV, 16% of their mean size (0.07 eV without RPBE)"}, "reaction_energy_eV": {"rev-vdW-DF2": -0.66, "r²SCAN+rVV10": -0.68, "optB88-vdW": -0.67, "RPBE": -0.66, "range": "0.02 eV, 3% of their mean size (0.02 eV without RPBE)", "signs": "agree"}, "rates": {"about": "By transition-state theory, at kT/h over the highest in free energy of the top and the two sides, with no tunnelling, diffusion or count of equivalent paths. Where two fragments meet, a constant is per site, and is to be multiplied by both coverages. The adsorbate's atoms vibrate harmonically on a rigid slab, with imaginary modes and those under 50 cm⁻¹ raised to that, which understates the entropy of what is loosely bound.", "°C": [200, 300, 400], "forward": {"rev-vdW-DF2_zero_point_change_to_the_top_eV": -0.06, "rev-vdW-DF2_prefactor_over_the_top_at_300_°C_per_s": "1.9e+13", "log10_rate_constant_per_s": {"rev-vdW-DF2": [5.6, 7.0, 8.0], "r²SCAN+rVV10": [5.1, 6.6, 7.6], "optB88-vdW": [5.8, 7.1, 8.1], "RPBE": [6.3, 7.6, 8.5], "range": [1.2, 1.0, 0.9], "range_without_RPBE": [0.7, 0.5, 0.5]}}, "backward": {"rev-vdW-DF2_zero_point_change_to_the_top_eV": -0.05, "rev-vdW-DF2_prefactor_over_the_top_at_300_°C_per_s": "1.3e+13", "log10_rate_constant_per_s": {"rev-vdW-DF2": [-1.7, 0.9, 2.8], "r²SCAN+rVV10": [-2.5, 0.3, 2.2], "optB88-vdW": [-1.8, 0.9, 2.7], "RPBE": [-1.1, 1.4, 3.2], "range": [1.4, 1.1, 1.0], "range_without_RPBE": [0.8, 0.6, 0.6]}}}, "in_rev-vdW-DF2": {"apart": {"Ta(NH2)Cp(CO)*": "Ta to 2 N and 4 Ta; C to 2 Ta; O to 1 Ta; N to 1 Ta", "TaCp(CO)*": "Ta to 2 N and 3 Ta; C to 2 Ta; O to 2 Ta", "NH2*": "N to 2 Ta"}, "along_the_path": {"before": {"eV_against_the_top_on_the_structures_mesh": -0.1, "parting_Ta1–N14_Å": 2.33, "bonded": "Ta to 2 N and 4 Ta; C to 2 Ta; O to 1 Ta; N to 1 Ta"}, "top": {"eV_against_the_top_on_the_structures_mesh": 0.0, "parting_Ta1–N14_Å": 2.86, "bonded": "Ta to 2 N and 4 Ta; C to 2 Ta; O to 1 Ta; N to 1 Ta"}, "after": {"eV_against_the_top_on_the_structures_mesh": -1.38, "parting_Ta1–N14_Å": 4.32, "bonded": "Ta to 2 N and 4 Ta; C to 2 Ta; O to 1 Ta; N to 2 Ta"}}, "at_the_top": {"bonds_to_the_slab_Å": {"Ta1–N(s)": [2.15, 2.15], "Ta1–Ta(s)": [2.86, 3.08, 3.29, 3.3], "C12–Ta(s)": [2.25, 2.27], "O13–Ta(s)": [2.09], "N14–Ta(s)": [2.13]}, "own_bonds_Å": {"Ta1–C2": 2.41, "Ta1–C4": 2.39, "C2–C4": 1.43, "Ta1–C6": 2.42, "C4–C6": 1.43, "Ta1–C8": 2.44, "C6–C8": 1.42, "Ta1–C10": 2.44, "C2–C10": 1.42, "C8–C10": 1.43, "Ta1–C12": 2.08, "C12–O13": 1.32}, "bader_charge_e": -0.64, "bader_charges_e": {"Ta1": 1.68, "C2": -0.14, "C4": -0.16, "C6": -0.15, "C8": -0.15, "C10": -0.14, "C12": -0.25, "O13": -1.11, "N14": -1.26}, "work_function_eV": {"clean": 4.28, "with_it": 3.76}, "d_band_centre_of_the_bonded_atoms_when_clean_eV": 0.92, "largest_move_of_a_slab_atom_Å": 0.13, "wavenumbers_cm-1": "135i 54 62 77 114 135 153 166 187 296 302 320 358 405 430 468 554 589 597 600 602 605 792 798 811 828 831 876 895 998 1006 1051 1058 1112 1200 1248 1350 1359 1415 1424 1486 3132 3136 3147 3152 3159 3332 3436", "structure_Å": "Ta1 0.00 0.00 1.14; C2 -1.16 -0.40 3.21; H3 -2.25 -0.35 3.21; C4 -0.29 0.71 3.40; H5 -0.61 1.73 3.60; C6 1.05 0.23 3.31; H7 1.96 0.82 3.41; C8 1.01 -1.16 3.04; H9 1.86 -1.81 2.90; C10 -0.36 -1.55 2.99; H11 -0.73 -2.55 2.77; C12 -1.69 1.15 0.75; O13 -2.70 1.74 1.36; N14 1.34 2.53 1.12; H15 0.87 2.94 1.93; H16 2.33 2.38 1.33; Ta(s) -1.57 0.08 -1.25; Ta(s) 0.43 -2.56 -0.89; Ta(s) 0.35 2.68 -0.76; N(s) 0.49 0.61 -0.86; Ta(s) 2.59 0.00 -0.52; N(s) -1.04 -1.54 0.06; Ta(s) -2.76 2.69 -0.50"}}, "run_times": ["a search for a fragment's poses with the learned potential PET-MAD (112 atoms): 1,338 s on 16 vCPUs (Intel Xeon).", "a search for a step's saddles with the learned potential PET-MAD (112 atoms): 1,250 s on 16 vCPUs (Intel Xeon).", "rev-vdW-DF2 search for a saddle and its ends in our DFT code, with the learned potential PET-MAD choosing the steps (112 atoms): 2,127 s on 16 vCPUs (AMD EPYC).", "rev-vdW-DF2 relaxation of a slab in our DFT code (96 atoms): 72 s on 16 vCPUs (AMD EPYC).", "rev-vdW-DF2 single point on a slab in our DFT code, with a search for lower electronic states, 3 runs (96 to 112 atoms): 88 to 1,807 s each on 16 vCPUs (AMD EPYC, Intel Xeon).", "r²SCAN+rVV10 single point on a slab in our DFT code, with a search for lower electronic states, 2 runs (96 to 112 atoms): 280 to 517 s each on 16 vCPUs (AMD EPYC, Intel Xeon).", "optB88-vdW single point on a slab in our DFT code, with a search for lower electronic states, 2 runs (96 to 112 atoms): 127 to 181 s each on 16 vCPUs (Intel Xeon).", "RPBE single point on a slab in our DFT code, with a search for lower electronic states, 2 runs (96 to 112 atoms): 103 to 134 s each on 16 vCPUs (AMD EPYC, Intel Xeon).", "searches for saddles and their ends with a learned potential, and not DFT (112 atoms): 17 s on one shared H100.", "rev-vdW-DF2 force constants of an adsorbate by finite differences in our DFT code, 3 runs (112 atoms): 982 to 3,156 s each on 16 vCPUs (Intel Xeon)."]}